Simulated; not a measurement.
{"formula": "Ba4Zr3TiO12", "space_group": "I4mm", "property": "core-level shift in X-ray photoemission", "of": {"line": "O 1s", "reference": "IrO₂, in space group 136"}, "method": {"name": "r²SCAN without spin–orbit coupling, with a core electron taken out of one atom in a supercell of 40 atoms, and the valence electrons relaxed (ΔSCF). Our own script subtracts the reference crystal's result", "program": "VASP 6.6.1, with our DFT code and pydefect 0.10.1 for a charged supercell's images", "known_error": "In our tests on 16 lines of oxides with a gap, 11 shifts were 0.4 to 1.5 eV above the measured ones, by 1.1 on average, and the others, which were Ti's and those of the narrow-gap Bi₂O₂Se, were up to 0.8 below them."}, "notes": ["The hole leaves the supercell charged. The screening part includes a correction of +0.52 eV for its periodic images, with the electrons' permittivity of 4.7 to 4.8 that our DFT code gives in r²SCAN.", "Counted from the valence band's top, as the known error's measurements of such crystals are too, a shift tells as much of that top as of the atom's charge. Counted from the Fermi level, as most spectra are, the line would lie higher by up to that top's real distance from the conduction band. The top is r²SCAN's, whose error differs between kinds of state, so a small shift between two crystals with unlike tops may be the functional's.", "The sites of O are numbered as the structure lists them, and a value without a site is the mean over its atoms.", "A positive shift is a higher binding energy than the reference's. The initial-state part is from the level's depth in the ground state, and the screening part is positive where the hole is screened less well than in the reference. Satellites, vibrations and surfaces are left out.", "The level's depth is from the crystal's own cell, and the screening part from two runs of the supercell with the same settings, with the hole and without. There the hole's atom is a species of its own, and the others may have softer PAW files.", "The reference was calculated at its measured structure.", "The remaining notes are on the crystal's structure and ground state.", "In a wide-gap oxide of Ti, V, Nb, Ta, Mo or W, the gap in r²SCAN is typically 0 to 15% below the measured edge of absorption, by our tests."], "values": {"binding_energy_from_the_valence_band_top_eV": 527.62, "binding_energy_shift_eV": -2.38, "initial_state_part_eV": -3.72, "screening_part_eV": 1.34, "binding_energy_from_the_valence_band_top_by_site_eV": {"O1": 527.44, "O2": 527.57, "O3": 527.76, "O4": 527.45, "O5": 527.77}, "binding_energy_shift_by_site_eV": {"O1": -2.56, "O2": -2.43, "O3": -2.24, "O4": -2.55, "O5": -2.23}, "initial_state_part_by_site_eV": {"O1": -3.82, "O2": -3.64, "O3": -3.68, "O4": -3.77, "O5": -3.68}, "screening_part_by_site_eV": {"O1": 1.26, "O2": 1.2, "O3": 1.44, "O4": 1.23, "O5": 1.45}, "counted_from": "the valence band's top", "reference_counted_from": "the Fermi level"}, "structure": {"cell": {"a": 8.302, "c": 8.323}, "sites": [["Ba", "8c", 0.2495, 0.2495, 0], ["Zr", "2a", 0, 0, 0.2465], ["Zr", "4b", 0, 0.5, 0.2521], ["Ti", "2a", 0, 0, 0.7446], ["O", "2a", 0, 0, -0.0012], ["O", "2a", 0, 0, 0.5141], ["O", "4b", 0, 0.5, 0.0032], ["O", "8d", 0.2421, 0, 0.7533], ["O", "8d", 0.25, 0, 0.2558]], "relaxed_in": "r²SCAN", "starting_structure": "an ordered model of a disordered alloy, made by putting other elements into a structure from the Materials Project or the Crystallography Open Database and relaxing it with the learned potential PET-OMat"}, "ground_state": {"method": "r²SCAN", "program": "our DFT code", "energy_above_hull_meV_per_atom": 10, "magnetic_order": "none"}, "run_times": {"this_property": ["Our DFT code, r²SCAN DFPT permittivity and Born charges with their ground state (20 atoms, 32 k-points, further k-points of its own for the field's response): 21 s on 16 vCPUs (AMD EPYC).", "pydefect, image-charge correction: 3 s on 4 vCPUs (AMD EPYC).", "Its runs, timed or not, include those on its reference."]}}